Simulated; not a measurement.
{"formula": "Zr2V3Mn", "space_group": "R-3m", "property": "Bader charges", "method": {"name": "r²SCAN, with Bader's analysis of the density", "program": "our DFT code", "known_error": "In our tests on over 100 crystals, our DFT code's and VASP's mean charges of an element differed by 0.01 e in the median, and by about 0.3 e at most, in perchlorates, where our DFT code's match a calculation with all the electrons."}, "notes": ["A Bader charge is not an oxidation state: in a salt it's usually smaller, and in an alloy it also counts how the atoms share the space.", "Our own script averages the atoms' charges, and gives any maximum of the density on a bond between two like atoms of a non-metal or metalloid to those atoms.", "Electrons between the atoms, as in an electride, count as an atom's unless the density has a maximum there.", "The remaining notes are on the crystal's structure and ground state.", "r²SCAN can give a metal moments that are too large, or that the real one lacks, and can choose the wrong order."], "structure": {"cell": {"a": 5.261, "c": 12.534}, "sites": [["Zr", "6c", 0, 0, 0.3749], ["V", "9d", 0.5, 0, 0.5], ["Mn", "3a", 0, 0, 0]], "relaxed_in": "r²SCAN", "starting_structure": "a calculated one from the Alexandria database"}, "values": {"mean_charges_e": {"Zr": 1.07, "V": -0.3, "Mn": -1.26}, "mean_basin_volumes_Å3": {"Zr": 16.2, "V": 16.2, "Mn": 19.0}}, "ground_state": {"method": "r²SCAN", "program": "our DFT code", "energy_above_hull_meV_per_atom": 13, "magnetic_order": "ferrimagnetic"}, "run_times": {"this_property": ["Our DFT code, r²SCAN single point with Bader charges (6 atoms, 1,024 k-points, spin-polarised): 59 s on 4 vCPUs (AMD EPYC)."]}}